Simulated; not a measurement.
{"formula": "CdSe", "space_group": "F-43m", "property": "point defect", "of": {"defect": "As on Se's site"}, "method": {"name": "HSE06 supercell at one k-point, with the atoms held where r²SCAN+rVV10 left them after a search in PBEsol, and corrected for its size", "program": "VASP 6.6.1, with our DFT code for the band gap and the permittivities, and pydefect 0.10.1 for the correction", "known_error": "Only two deep acceptors' levels were checked, which were 0.06 and 0.13 eV deeper than measured; it binds localised holes less deeply than our study in r²SCAN, by up to 2 eV in the widest gaps."}, "notes": ["Charges from +1 to −1 were calculated, in a supercell of 54 atoms whose images lie 12.9 Å apart. There, at one mean-value k-point, away from Γ, VASP relaxed seven defect structures with PBEsol, and then, with r²SCAN+rVV10, the best at each charge that the defect held. A relaxation stops, often at its first step in the second functional, once it is predicted to gain under 4 meV more in the first or 8 meV in the second, and that gain is counted. One that runs out of steps may have up to 50 meV left. The size correction (after Kumagai and Oba) uses a static permittivity of 9.9.", "Each charge's spin was chosen in PBEsol, at a k-point that splits degenerate levels, so a higher one may be the true one. Only the nearest neighbours are listed, so longer bonds may be left out."], "caution": "Some of these results are doubtful; see the notes after them.", "values": {"host_band_gap_eV": 1.52, "stable_charges": [1, 0, -1], "transition_levels": [{"charges": "+1/0", "above_valence_band_eV": 0.03, "below_conduction_band_eV": 1.5}, {"charges": "0/-1", "above_valence_band_eV": 0.74, "below_conduction_band_eV": 0.78}]}, "measured": ["Measured on CdSe (P63mc): defect level above the valence band 750 meV (for As, acceptor).", "Measured on CdSe (P63mc): defect level above the valence band 0.75 eV (for As, acceptor)."], "structure": {"cell": {"a": 6.101}, "sites": [["Cd", "4a", 0, 0, 0], ["Se", "4c", 0.25, 0.25, 0.25]], "relaxed_in": "r²SCAN+rVV10", "starting_structure": "a calculated one from the Materials Project"}, "ground_state": {"method": "r²SCAN+rVV10", "program": "our DFT code", "energy_above_hull_meV_per_atom": 0, "magnetic_order": "none"}, "notes_on_the_results": {"notes": ["VASP then ran HSE06 on four of the defect's structures and on the perfect cell, with the atoms held. Those are the states that were stable in r²SCAN or might become so, and the hybrid hasn't tested any other charge. The valence-band top is the perfect cell's highest level, moved by r²SCAN's step from its k-point to the true top, and the gap of 1.5 eV is HSE06's by our DFT code.", "As the Fermi level rises through the gap, the defect's charge goes from +1 to 0, then −1. (+1/0) lies 0.03 eV above the valence-band top and 1.50 eV below the conduction-band bottom. (0/−1) lies 0.74 eV above the valence-band top and 0.78 eV below the conduction-band bottom.", "Counting from the valence-band top, the study from r²SCAN+rVV10's energies, in the same gap, has (+1/0) unsettled at 0.03 eV; (0/−1) at 0.83 eV. That study's energy at a charge of 0 isn't plain r²SCAN's, whose self-interaction tends to spread a carrier. The trapped hole's energy is taken from its orbital, as calculated in the same structure without that carrier.", "At a charge of −1, it has 4 Cd at 2.54 Å, where Se had 4 Cd at 2.64 Å. At a charge of 0, with one unpaired electron and 45% of the atoms' spin on one As, it has 4 Cd at 2.57 to 2.66 Å, where Se had 4 Cd at 2.64 Å. At a charge of +1, with two unpaired electrons and 38% of the atoms' spin on one As, it has 4 Cd at 2.61 to 2.67 Å, where Se had 4 Cd at 2.64 Å.", "With self-interaction taken out, the study in r²SCAN traps a hole 0.83 eV from the valence-band top, at a charge of 0. Methods can differ by half an eV or more on such a carrier, even on one structure.", "The level (+1/0) lies so near the valence-band top that the charge +1 may not be stable.", "The remaining notes are on the crystal's structure and ground state.", "At its size, the gap in r²SCAN+rVV10 is typically 20 to 40% too narrow, by our tests, and can be under half the real one."]}, "run_times": {"this_property": ["Our DFT code, r²SCAN single point, 2 runs (2 atoms): 3 s (6×6×6 k-mesh) and 4 s (9×9×9 k-mesh) on 4 vCPUs (Intel Xeon).", "Our DFT code, r²SCAN single point with band energies, 3 runs (2 atoms): from 3 s (6×6×6 k-mesh, bands at 2 k-points) to 4 s (7×7×7 k-mesh, bands at 4 k-points) on 4 vCPUs, summing to 11 s.", "Our DFT code, HSE06 single point with band energies (2 atoms, 7×7×7 k-mesh, bands at 1 k-point): 12 s on 16 vCPUs (AMD EPYC).", "Our DFT code, r²SCAN DFPT Γ-point phonons, permittivity and Born charges with their ground state (2 atoms, 7×7×7 k-mesh, 10×10×10 k-mesh for the density and further k-points of its own for the field's response): 19 s on 4 vCPUs (AMD EPYC).", "pydefect, finite-size charge corrections, 15 runs: 2 to 3 s each on 4 vCPUs, summing to 36 s.", "Its runs, timed or not, include those on the perfect crystal, and the semilocal search for the defect's structures."]}}